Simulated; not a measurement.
{"formula": "LaMgAuGe2", "space_group": "I-4m2", "property": "electric field gradients and quadrupole couplings", "method": {"name": "r²SCAN", "program": "dft", "known_error": "These runs use's own PAW data, which differ from the ground state's."}, "notes": ["The gradients are for atoms at rest. Vzz is the tensor's principal value of largest size. A coupling is the size of eQVzz/h, for the isotope's tabulated quadrupole moment Q (Stone, IAEA, INDC(NDS)-0833, 2021).", "Spin–orbit coupling is left out, which can move the gradients at and beside Au. In our tests it moved some heavy elements' by next to nothing, and Bi's in Bi₂Se₃ by over half."], "caution": "Some of these results are doubtful; see the notes after them.", "structure": {"cell": {"a": 4.327, "c": 11.309}, "sites": [["La", "2a", 0, 0, 0], ["Mg", "2c", 0, 0.5, 0.25], ["Au", "2d", 0, 0.5, 0.75], ["Ge", "4e", 0, 0, 0.3899]], "relaxed_in": "r²SCAN", "starting_structure": "a calculated one from the Open Quantum Materials Database"}, "values": {"sites": {"La": {"Vzz_1e21_V_per_m2": 4.01, "asymmetry": 0.0, "isotope": "139La", "quadrupole_coupling_size_MHz": 20.0, "highest_NQR_line_MHz": 4.28}, "Mg": {"Vzz_1e21_V_per_m2": -0.83, "asymmetry": 0.0, "isotope": "25Mg", "quadrupole_coupling_size_MHz": 3.99, "highest_NQR_line_MHz": 1.2}, "Au": {"Vzz_1e21_V_per_m2": -3.68, "asymmetry": 0.0, "Vzz_axis": "along c", "isotope": "197Au", "quadrupole_coupling_size_MHz": 48.7, "highest_NQR_line_MHz": 24.3}, "Ge": {"Vzz_1e21_V_per_m2": -11.0, "asymmetry": 0.8, "isotope": "73Ge", "quadrupole_coupling_size_MHz": 52.1, "highest_NQR_line_MHz": 8.22}}}, "ground_state": {"method": "r²SCAN", "program": "dft", "energy_above_hull_meV_per_atom": 20, "magnetic_order": "none"}, "notes_on_the_results": {"notes": ["By Löwdin's projections in the DFT code, Au's d orbitals hold 9.63 electrons, and dxy + dx²−y² − (dxz + dyz)/2 − dz² is +0.03, with z along the axis of Vzz. These counts move charge from anions to cations, so they compare only between sites with like neighbours, and to about 0.03 electron. A positive imbalance makes Vzz more positive, but uneven p orbitals, which aren't counted, often outweigh it.", "The gradient at Au is less sure than the known error says. Those of linear gold(I) were 11 to 38% too small, and those of square-planar gold(III) up to 1.9 mm/s off, most of all where the measured one is near zero.", "At La, Mg and Ge, a coarser mesh of k-points may change the gradient by up to a quarter, or by 0.04 × 10²¹ V/m² where it is small."]}, "run_times": {"this_property": ["r²SCAN single point with electric field gradients (5 atoms, 4,000 k-points): 2.1 min on 4 vCPUs (Intel Xeon).", "r²SCAN single point with electric field gradients on a coarser k-mesh as a check (5 atoms, 1,728 k-points): 26 s on 4 vCPUs (Intel Xeon).", "r²SCAN single point (5 atoms, 864 k-points): 21 s on 4 vCPUs (AMD EPYC).", "Together these used 11 vCPU-minutes."]}}